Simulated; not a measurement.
{"formula": "Rh2AlSi", "space_group": "Cmcm", "property": "optical response and colour of a metal", "method": {"name": "r²SCAN", "program": "dft", "known_error": "In our tests on 21 metals, its reflectance near 633 nm missed the measured one by 4 percentage points in the median, but by 19 to 28 in copper, TiN and AuAl₂, and in an earlier test by 38 in VN."}, "notes": ["The spectrum is that of independent particles, without local fields or spin–orbit coupling. The free electrons' damping isn't calculated, but taken as 0.1 eV. The transitions between bands are smeared by 0.1 eV, and their lifetimes, which would smooth peaks and dips, are left out.", "A reflectance is a flat surface's at normal incidence, and the colour is that of its mirror reflection in daylight. They and ε are means over polarisations. The film is free-standing and has that mean ε, and the sunlight is AM1.5G. The sphere is far smaller than the wavelength, and a value for a range is a mean over photon energy. The dip is the lowest clear local minimum from 390 to 750 nm, and its place is only rough.", "The lowest plasmon is taken as the first energy at which ε₁ rises through zero with an ε₂ under 2, or under 5 if that zero is sharp. The strongest peak of energy loss can lie far higher. Over 8 eV ε₁ often grazes zero, so the plasmon can be many eV wide, and another zero could have counted. Its energy hasn't been tested against measurement."], "structure": {"cell": {"a": 2.879, "b": 10.749, "c": 6.948}, "sites": [["Rh", "8f", 0, 0.1306, 0.0357], ["Al", "4c", 0, 0.479, 0.25], ["Si", "4c", 0, 0.7468, 0.25]], "relaxed_in": "r²SCAN", "starting_structure": "a calculated one from the Alexandria database"}, "values": {"unscreened_plasma_energy_of_free_electrons_eV": 4.94, "least_unscreened_plasma_energy_over_polarisations_eV": 3.69, "polarisation_of_plasmon_and_onset": "along c", "lowest_plasmon_eV": 21.89, "interband_onset_eV": null, "reflectance_percent": {"450 nm": 41, "550 nm": 39, "633 nm": 37, "650 nm": 38}, "permittivity_at_633_nm": {"ε1": 3.3, "ε2": 10}, "dip_in_reflectance": {"wavelength_nm": 600, "reflectance_percent": 37}, "interband_ε2": {"0.5 eV": 33, "0.75 eV": 25, "1 eV": 22, "1.25 eV": 16, "1.5 eV": 13, "2 eV": 10, "3 eV": 9.3, "5 eV": 8.1}, "colour_CIELAB": {"L*": 69, "a*": -3, "b*": -2, "C*": 4}, "sunlight_absorbed_by_an_opaque_piece_percent": 48, "daylight_through_a_10_nm_film_percent": 34, "width_of_hyperbolic_range_eV": 0.0, "absorption_of_a_small_sphere_in_water_um2_per_um3": {"400 to 700 nm": 16, "700 to 1350 nm": 9.3}, "mean_interband_ε2_from_800_to_2500_nm": 21}, "ground_state": {"method": "r²SCAN", "program": "dft", "energy_above_hull_meV_per_atom": 102, "magnetic_order": "none"}, "notes_on_the_results": {"notes": ["The free electrons' plasma energy is 4.94 eV (5.1 along a, 3.7 along b and 5.8 along c). The plasmon is given for light polarised along c, where the crystal conducts best. That polarisation's ε₁ first rises through zero at 1.79 eV, but with an ε₂ of 14 that is too damped to count as a plasmon. The lowest zero that is sharp, or has little loss, is the plasmon at 21.89 eV.", "Up to 8 eV, the mean ε₂ of the transitions between bands has local peaks of 15 at 2.4 eV and 11 at 6.8 eV. For light polarised along c, the ε₂ of the transitions between bands is already over 1 at 0.3 eV, the lowest energy that is looked at, so no onset is given. A clear window, in which it stays under 1 just above the plasmon, is looked for only where the plasmon lies under 5 eV.", "At 633 nm, by axis, ε is 1.2 + 7.0i along a, 4.6 + 9.7i along b and 4.2 + 14i along c. Depending on the polarisation, it reflects 33% along a, 36% along b and 44% along c, a contrast of 11 points.", "Between 0.5 and 5 eV, a small sphere of it in water absorbs with its most prominent peak at 1.80 eV, where its cross-section for each volume is 16 μm² per μm³ and ε is −0.30 + 7.7i for the polarisation that absorbs most. By 5 eV that cross-section has risen further, to 41. The sphere's plasmon needs ε₁ near −3.5 and a small ε₂.", "From 2.53 eV to 3.55 eV, ε₁ is negative for one polarisation and positive for another, and that is the widest of several such stretches. But to count as hyperbolic it has to be larger in size than ε₂ in both, and no such range is 0.05 eV wide. Within that stretch it comes nearest at 2.80 eV, where ε is 6.0 + 6.4i along a, 3.0 + 8.7i along b and −4.7 + 17i along c."]}, "run_times": {"this_property": ["r²SCAN single point with independent-particle optics (8 atoms, 600 k-points, 300-point k-mesh for the optics, 97 bands, k·p interpolation between the k-points): 2.2 min on 4 vCPUs (Intel Xeon)."]}}